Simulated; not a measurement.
{"formula": "B4C", "space_group": "Cm", "property": "a dopant's or impurity's charge states, levels and formation energy", "of": {"defect": "Si on C's site", "site": ["C", "2a", 0.1965, 0, 0.9944]}, "series": ["Guests on C's site in B4C (Cm)", "Si on C's site in different crystals"], "results": {"r²SCAN": {"method": {"name": "r²SCAN supercell at one k-point, searched from several starting structures in PBEsol, corrected for its size, and set against HSE06's band edges, with the energies of the states that are stable or nearly so from a larger supercell of 315 atoms", "program": "VASP 6.6.1 for the supercells and the alignment of the band edges, and our DFT code for the host's permittivities, gap in HSE06 and competing phases, with our own scripts for the search, the relaxations and the size correction", "known_error": "As it's run here, against 16 measured levels of s and p elements on a site (12 in Si or Ge), this method was 0.09 eV off on average, or 7% of the gap (34% at worst), where guessing mid-gap is 31% off. That passed our mark. It gave no value for 2 more. The tests of the method as it's run here weren't blind: the calculation, and our rules for which values count, were refined after results on those cases had been seen, though nothing was fitted to them. Formation energies were checked only for 8 interstitial 3d metals in Si, and were 0.43 eV (16%) from measured ones on average, and mostly too low.", "formation_energies": "They are VASP's, all lowered by 0.03 eV, which is our DFT code's difference from it on single points at a charge of 0, each with its own elements. That is because VASP's PAW files here are lighter."}, "values": {"host_band_gap_in_HSE06_eV": 3.8, "stable_charges": [0], "transition_levels": [], "formation_energy_with_fermi_level_at_valence_band_top_eV": {"0": 1.09, "-1": 4.93, "-2": 8.84}, "formation_energy_with_fermi_level_in_mid_gap_eV": 1.09, "growth_for_these_energies": {"favours_the_defect": "most", "chemical_potentials_from_elements_at_0_K_eV": {"Si": -0.14, "C": -0.45}, "in_equilibrium_with": ["solid SiB₁₂C₂ (structure from our own calculations)"]}}, "bader_charges": {"method": "Bader's partition of r²SCAN's density in our DFT code, on VASP's structures and spins, in units of e. They are usually much smaller than formal charges.", "by_the_cell's_charge": {"0": {"guest": 2.59, "atom_that_it_replaces": -2.07, "nearest_neighbours": [{"element": "B", "count": 6, "mean_charge": -0.24, "in_the_perfect_crystal": 0.59}]}}}, "second_code": {"method": "Our DFT code repeated the stable states in r²SCAN as single points on VASP's structures and spins, with its own PAW files and its own energies of the elements. It then searched each for a lower electronic state, with the spin free and the atoms held. The structures, the band edges, any change in a larger supercell and any hydrogen-like estimate are taken from the first calculation, so those aren't checked.", "formation_energy_from_the_elements_in_mid_gap": {"VASP_eV": 1.43, "dft_eV": 1.4, "difference_as_percent": -2.2}, "search_by_charge": {"0": "It found no state more than 0.05 eV lower."}}}, "HSE06": {"method": {"name": "HSE06 supercell at one k-point, with the atoms relaxed from where r²SCAN left them after a search in PBEsol, and corrected for its size, with r²SCAN's changes of energy in a larger supercell of 315 atoms", "program": "Our DFT code, after the semilocal runs in VASP 6.6.1, with our own scripts for the search, the relaxations and the size correction", "known_error": "As it's run here, against 18 measured levels of s and p elements on a site (13 in Si or Ge), this method was 0.08 eV off on average, or 9% of the gap (36% at worst), and mostly too high, where guessing mid-gap is 32% off. That passed our mark. The tests of the method as it's run here weren't blind: the calculation, and our rules for which values count, were refined after results on those cases had been seen, though nothing was fitted to them."}, "values": {"host_band_gap_eV": 3.81, "stable_charges": [0], "transition_levels": []}}, "DD-RSH-CAM": {"method": {"name": "DD-RSH-CAM supercell at one k-point, with the atoms relaxed from where r²SCAN left them after a search in PBEsol, and corrected for its size, with r²SCAN's changes of energy in a larger supercell of 315 atoms", "program": "Our DFT code, after the semilocal runs in VASP 6.6.1, with our own scripts for the search, the relaxations and the size correction", "known_error": "As it's run here, against 16 measured levels of s and p elements on a site (13 in Si or Ge), this method was 0.10 eV off on average, or 10% of the gap (42% at worst), and mostly too high, where guessing mid-gap is 31% off. That passed our mark. It gave no value for 2 more. The tests of the method as it's run here weren't blind: the calculation, and our rules for which values count, were refined after results on those cases had been seen, though nothing was fitted to them."}, "values": {"host_band_gap_eV": 4.02, "stable_charges": [0, -2], "further_charges_may_be_stable": true, "transition_levels": [{"charges": "0/-2", "above_valence_band_eV": 3.92, "below_conduction_band_eV": 0.1}]}}}, "agreement": "The functionals r²SCAN, HSE06 and DD-RSH-CAM disagree on whether this defect can turn negative (an acceptor level): in r²SCAN and HSE06 it is stable at a charge of 0; in DD-RSH-CAM at 0 and −2. A level counts here however deep it is, and needn't dope the crystal. Further charges may be stable in DD-RSH-CAM. No level has a value in two of them. These results aren't independent: the hybrids start from r²SCAN's structures and spins, or from each other's, and try no other charge, and r²SCAN takes HSE06's band edges.", "formation_energy_from_the_elements_in_mid_gap": {"about": "The guest comes from its element at 0 K, and any atom that it replaces returns to its own, so no compound limits their chemical potentials. The Fermi level is in the middle of HSE06's gap, and each method has its own lowest charge there. The elements have r²SCAN's structures and magnetic orders in each method, but for weak moments and moves worth under 0.05 eV, and any change that r²SCAN found in a larger supercell is added in each. Unless it's noted otherwise, the r²SCAN and rev-vdW-DF2 values are VASP's, shifted by our DFT code's difference from it on single points in r²SCAN. The HSE06 value comes from the same code and supercells as its levels, with no dispersion forces. The rev-vdW-DF2 value comes from single points in VASP on r²SCAN's structures and spins, at each charge within 0.5 eV of the lowest in r²SCAN. HSE06's and rev-vdW-DF2's formation energies haven't been checked against measurements.", "r²SCAN": {"program": "VASP, shifted towards our DFT code", "charge": 0, "energy_eV": 1.4}, "HSE06": {"program": "our DFT code", "charge": 0, "energy_eV": 1.34, "by_charge_with_fermi_level_at_valence_band_top_eV": {"0": 1.34}}, "rev-vdW-DF2": {"program": "VASP, shifted towards our DFT code", "charge": 0, "energy_eV": 1.44}, "agreement": {"on_the_sign": "they agree", "spread_eV": 0.1, "spread_as_percent_of_the_mean_size": 7}}, "explaining_quantities": {"about": "These are for the first supercell, and the charges that came out stable, except those whose energy is only an estimate. Each functional relaxes from the last one's structure, and stops once it's predicted to gain under 8 meV more (16 in r²SCAN, after its first step), so distances may be a few hundredths of an Å off its own minimum, or still the last one's. One k-point can split bonds that should be equal, by as much as 6% for a soft centre in a narrow gap, and so a splitting of that size doesn't show a real distortion. A guest's move off its site may be false too. Orbitals are Kohn–Sham ones at the supercell's one k-point, which misses the band edges, and count from that functional's own valence-band top with no correction for the cell's charge, so they aren't transition levels. The nearest atoms needn't all be bonded.", "host_band_edges_on_r²SCAN's_structure_with_the_mean_potentials_aligned": {"r²SCAN": {"valence_band_top_eV": 0.0, "conduction_band_bottom_eV": 3.24}, "HSE06": {"valence_band_top_eV": -0.43, "conduction_band_bottom_eV": 3.37}}, "host_static_permittivity_in_r²SCAN_principal_values": [7.3, 8.0, 8.2], "r²SCAN": {"moments_and_shares": "within VASP's atomic spheres", "nearest_atoms_of_the_replaced_atom_Å": {"B": [1.66, 1.73, 1.76, 1.76, 1.76, 1.77]}, "by_charge": {"0": {"nearest_atoms_Å": {"B": [1.81, 1.94, 1.94, 1.96, 1.96, 1.97]}, "guest_off_its_site_Å": 0.17, "largest_move_of_a_host_atom_Å": 0.31, "the_cell's_moment_μB": 0, "highest_filled_orbital": {"eV": -0.29, "percent_on_the_guest": 3}, "lowest_empty_orbital": {"eV": 3.44, "percent_on_the_guest": 0}}}}, "HSE06": {"moments_and_shares": "Hirshfeld's and Voronoi's, in our DFT code", "nearest_atoms_of_the_replaced_atom_Å": {"B": [1.66, 1.73, 1.76, 1.76, 1.76, 1.76]}, "by_charge": {"0": {"nearest_atoms_Å": {"B": [1.82, 1.96, 1.96, 1.97, 1.98, 1.98]}, "guest_off_its_site_Å": 0.19, "largest_move_of_a_host_atom_Å": 0.34, "the_cell's_moment_μB": 0, "highest_filled_orbital": {"eV": -0.36, "percent_on_the_guest": 4}, "lowest_empty_orbital": {"eV": 4.01, "percent_on_the_guest": 1}}}}, "DD-RSH-CAM": {"moments_and_shares": "Hirshfeld's and Voronoi's, in our DFT code", "nearest_atoms_of_the_replaced_atom_Å": {"B": [1.66, 1.73, 1.76, 1.76, 1.76, 1.76]}, "by_charge": {"0": {"nearest_atoms_Å": {"B": [1.82, 1.96, 1.96, 1.97, 1.98, 1.98]}, "guest_off_its_site_Å": 0.19, "largest_move_of_a_host_atom_Å": 0.34, "the_cell's_moment_μB": 0, "highest_filled_orbital": {"eV": -0.37, "percent_on_the_guest": 4}, "lowest_empty_orbital": {"eV": 4.22, "percent_on_the_guest": 1}}, "-2": {"nearest_atoms_Å": {"B": [1.87, 1.95, 1.99, 2.02, 2.07, 2.08, 2.31]}, "guest_off_its_site_Å": 0.35, "largest_move_of_a_host_atom_Å": 0.67, "the_cell's_moment_μB": 0, "highest_filled_orbital": {"eV": 1.77, "percent_on_the_guest": 3}, "lowest_empty_orbital": {"eV": 4.11, "percent_on_the_guest": 2}}}}}, "structure": {"host": {"relaxed_in": "r²SCAN", "relaxed_by": "our DFT code", "cell": {"a": 8.752, "b": 5.594, "c": 5.045, "beta": 118.81}, "sites": [["B", "2a", 0, 0, 0], ["B", "2a", 0.1853, 0, 0.6569], ["B", "2a", 0.3835, 0, 0.6313], ["B", "2a", 0.694, 0, 0.8085], ["B", "4b", 0.0249, 0.1624, 0.324], ["B", "4b", 0.1327, 0.2567, 0.1186], ["B", "4b", 0.251, 0.2543, 0.5142], ["B", "4b", 0.3567, 0.1609, 0.3041], ["C", "2a", 0.1965, 0, 0.9944], ["C", "2a", 0.5729, 0, 0.9234], ["C", "2a", 0.8176, 0, 0.701]], "starting_structure": "a calculated one from the Alexandria database"}, "defect_in_r²SCAN": {"supercell_vectors_Å": [[-4.862, 0.0, 8.841], [-8.752, -5.594, 0.0], [8.752, -5.594, 0.0]], "the_16_nearest_atoms_from_the_guest_by_charge_Å": {"0": [["B", 0.74, 0.0, -1.66], ["B", 0.53, 0.95, 1.61], ["B", 0.54, -0.95, 1.61], ["B", -1.95, 0.0, 0.19], ["B", -1.05, -1.5, 0.72], ["B", -1.05, 1.5, 0.73], ["B", 0.29, -2.79, -0.7], ["B", 0.29, 2.79, -0.7], ["B", 2.47, 0.0, -1.58], ["B", -0.04, 0.0, 2.98], ["B", -0.92, -1.44, 2.45], ["B", -0.93, 1.44, 2.45], ["B", 1.59, 1.44, -2.1], ["B", 1.59, -1.44, -2.1], ["C", -2.76, 0.0, -1.19], ["C", -1.04, -2.83, -0.18]]}}}, "notes": {"on all the methods": ["Charges from +2 to −2 were calculated, in a supercell of 120 atoms whose images lie 10.1 Å apart. There, at one mean-value k-point, away from Γ, VASP relaxed 118 defect structures with PBEsol, and then, with r²SCAN, the best at each charge that the defect held. A relaxation stops, often at its first step in the second functional, once it is predicted to gain under 4 meV more in the first or 8 meV in the second (16 after its first step), and that gain is counted. One that runs out of steps may have up to 50 meV left. The size correction (after Kumagai and Oba) uses a static permittivity of 7.3 to 8.2 by axis. Of the structures in PBEsol, 28 began from random distortions on the reported site, at charges of 0, −1 and −2, and eleven of these came to no usable end. Where PBEsol left other forms near the best there, the lowest few were relaxed in r²SCAN too. Last, three in PBEsol began from the best structure of a nearby charge. That stage found no clearly lower state that is counted. Each of three sites of C had its own search through the charges. The numbers here are for the site C1, on which the defect costs least in r²SCAN, to within 0.1 eV, in mid-gap.", "The levels on the other sites are only for information, and are from r²SCAN's energies in the first supercell, counted from HSE06's valence-band top. On C2 it costs 3.46 eV more in mid-gap, and has (+2/0) at 1.18 eV; (0/−1) at 3.57 eV. On C3 it costs 3.80 eV more in mid-gap, and has (+2/+1) at 1.35 eV; (+1/0) at 1.38 eV; (0/−1) at 3.63 eV.", "An electron that might trap itself beside it wasn't sought.", "Only the nearest neighbours are listed, so longer bonds may be left out.", "An element's sites are numbered in the order in which the structure lists them.", "Every value leaves out spin–orbit coupling, which in r²SCAN hardly changes the host's gap.", "The host was relaxed with its symmetry kept. On a coarser k-mesh that both codes took, VASP's gap with the supercell's PAW files differs from our DFT code's in HSE06 by −0.003 eV (−0.1%), and in DD-RSH-CAM by −0.001 eV (+0.0%).", "DD-RSH-CAM's share of exact exchange comes from the electronic permittivity in r²SCAN, and wasn't made self-consistent. Fitted to the screening in the random-phase approximation on r²SCAN's bands, its inverse range is 1.51 Å⁻¹.", "The search can still miss a lower structure. In 91 settled defects of a random sample, twelve further random starting structures at each charge that they held lowered the least energy at some Fermi level by over 0.1 eV in 11, in r²SCAN's first supercell. The median of those falls was 0.4 eV (17% of the gap), and the largest 1.9 eV. Counting unstable charges too, 27 of 424 states fell by over 0.1 eV. This record's values include no such further random structures.", "To scale any error here, 0.1 eV is 2.6% of this crystal's gap in HSE06. The tests and other runs of ours that the methods' notes cite mostly used earlier builds of the programs."], "on r²SCAN": ["Aligned by the mean electrostatic potential, HSE06's valence-band top lies 0.43 eV below r²SCAN's, and its conduction-band bottom 0.13 eV above r²SCAN's, whose gap is 3.24 eV with the supercell's settings. Unless it is said below, a deep level stays put while those edges move, so its depth changes by that edge's shift.", "With r²SCAN, VASP also relaxed the states that are stable or nearly so in a larger supercell, of 315 atoms whose images lie 13.3 Å apart, and corrected them likewise. That changed their energies by −0.10 eV at 0, −0.15 eV at −1 and +0.05 eV at −2. The results include those changes, while the structures are the first cell's. Any other charge takes the change of the nearest one that was repeated. Counting from the valence-band top, the first cell alone gave no level in the gap. A still larger cell might move the formation energy by up to as much again, either way.", "The defect is neutral at every Fermi level, with no level in the gap. No negative state was found to be stable in the gap (though the crossing (0/−1) lies only 0.05 eV inside the conduction band).", "At a charge of 0, it has 6 B at 1.81 to 1.97 Å, where C had 6 B at 1.66 to 1.76 Å.", "At a charge of −2 it or the atoms near it can rearrange, but the best such structure that was found misses being stable by 0.16 eV where it comes nearest: it has 6 B at 1.86 to 2.07 Å, where C had 6 B at 1.66 to 1.76 Å, and lies 0.3 Å off the site.", "HSE06 often makes so wide a gap too narrow, by a few tenths of an eV or, in the widest, by over 2 eV, so levels may lie further from one edge or both than is given, and one just inside the true gap may be missed. The edges' error also passes into the formation energies of charged states, and of those with a shallow or localised carrier.", "The chemical potentials rest on energies at 0 K in r²SCAN, by our DFT code, of the elements, the host and any competing phases, each relaxed within its symmetry and searched for lower magnetic states in small cells. Those phases were picked from lists of known and predicted crystals by earlier calculations and learned potentials' estimates, so one may have been missed. Unmeasured cells that seem to be only the host with a little of the guest weren't counted.", "The formation energy depends only on the difference between the two chemical potentials, and other pairs may give the same.", "The potentials depend on a compound of which our lists have no measured structure. If it isn't really so stable, the defect would usually cost less."], "on HSE06": ["Our DFT code then relaxed the perfect cell and three of the defect's structures in HSE06, on the same lattice. The perfect cell's atoms hardly moved. The valence-band top and the gap of 3.81 eV are HSE06's by our DFT code for the crystal's own cell, whose atoms were relaxed likewise, but on a k-mesh and with its symmetry kept. That widened the gap by 0.01 eV.", "At each structure's end our DFT code searched for a lower electronic state, with the net spin free. The atoms were held in that search, so it can miss a state that is lower only once they have moved. For the states that count it found none more than 0.03 eV lower.", "With r²SCAN, VASP also relaxed the states that are stable or nearly so in a larger supercell, of 315 atoms whose images lie 13.3 Å apart, and corrected them likewise. That changed their energies by −0.10 eV at 0, −0.15 eV at −1 and +0.05 eV at −2. HSE06 wasn't run in that cell, and its energies at those charges are given the same changes. Any other charge takes the change of the nearest one that was repeated.", "The defect is neutral at every Fermi level, with no level found in the gap. No positive state was found to be stable in the gap. No negative state was found to be stable in the gap (though the crossing (0/−2) lies only 0.02 eV inside the conduction band).", "Counting from the valence-band top, the study from r²SCAN's energies, in HSE06's gap of 3.80 eV on r²SCAN's structure, has no level in the gap.", "At a charge of 0, it has 6 B at 1.82 to 1.98 Å, where C had 6 B at 1.66 to 1.76 Å.", "At a charge of −2 it can rearrange, but the best such structure that was found misses being stable by 0.04 eV where it comes nearest: it has 6 B at 1.87 to 2.08 Å, where C had 6 B at 1.66 to 1.76 Å, and lies 0.3 Å off the site.", "The defect's own relaxation in HSE06 gained 0.02 eV at 0, 0.02 eV at −1 and 0.01 eV at −2.", "HSE06 often makes so wide a gap too narrow, by a few tenths of an eV or, in the widest, by over 2 eV, so levels may lie further from one edge or both than is given, and one just inside the true gap may be missed."], "on DD-RSH-CAM": ["Our DFT code then relaxed the perfect cell and three of the defect's structures in DD-RSH-CAM, on the same lattice. The perfect cell's atoms hardly moved. The valence-band top and the gap of 4.02 eV are DD-RSH-CAM's by our DFT code for the crystal's own cell, whose atoms were relaxed likewise, but on a k-mesh and with its symmetry kept. That narrowed the gap by 0.01 eV. DD-RSH-CAM's share of exact exchange falls from 100% at short range to 15% at long range, which is the inverse of the crystal's electronic permittivity, and is half way between at 0.3 Å.", "At each structure's end our DFT code searched for a lower electronic state, with the net spin free. The atoms were held in that search, so it can miss a state that is lower only once they have moved. For the states that count it found none more than 0.03 eV lower.", "With r²SCAN, VASP also relaxed the states that are stable or nearly so in a larger supercell, of 315 atoms whose images lie 13.3 Å apart, and corrected them likewise. That changed their energies by −0.10 eV at 0, −0.15 eV at −1 and +0.05 eV at −2. DD-RSH-CAM wasn't run in that cell, and its energies at those charges are given the same changes. Any other charge takes the change of the nearest one that was repeated.", "As the Fermi level rises through the gap, the defect's charge goes from 0 to −2. (0/−2) lies 3.92 eV above the valence-band top and 0.10 eV below the conduction-band bottom. It takes more than one electron at once, but there the charge −1 lies 0.02 eV higher, so near that a negative U isn't shown. No positive state was found to be stable in the gap.", "Counting from the valence-band top, the study from r²SCAN's energies, in HSE06's gap of 3.8 eV, has no level in the gap.", "At a charge of 0, it has 6 B at 1.82 to 1.98 Å, where C had 6 B at 1.66 to 1.76 Å. At a charge of −2, it has 6 B at 1.87 to 2.08 Å, where C had 6 B at 1.66 to 1.76 Å, and lies 0.3 Å off the site.", "The defect's own relaxation in DD-RSH-CAM gained 0.02 eV at 0, 0.02 eV at −1 and 0.02 eV at −2.", "That near the conduction-band bottom, and at so high a charge, (0/−2) may not lie in the gap at all, given the error of the correction for the cell's size."]}, "run_times": ["HSE06 single point, with a search for lower states, in our DFT code (120 atoms): 161 s on 8 vCPUs (AMD EPYC).", "HSE06 relaxation, with a search for lower states, in our DFT code (120 atoms): 82 s on 8 vCPUs (AMD EPYC).", "HSE06 band edges of the host in our DFT code (15 atoms): 17 s on 16 vCPUs (AMD EPYC).", "HSE06 relaxation of the host's own cell in our DFT code (15 atoms): 28 s on 8 vCPUs (AMD EPYC).", "HSE06 band edges of the host in our DFT code (15 atoms): 174 s on 8 vCPUs (Intel Xeon).", "HSE06 relaxation, with a search for lower states, in our DFT code, 3 runs (120 atoms): 12 to 17 s each on one H200.", "DD-RSH-CAM single point, with a search for lower states, in our DFT code (120 atoms): 174 s on 8 vCPUs (AMD EPYC).", "DD-RSH-CAM relaxation, with a search for lower states, in our DFT code (120 atoms): 95 s on 8 vCPUs (AMD EPYC).", "DD-RSH-CAM band edges of the host in our DFT code (15 atoms): 22 s on 16 vCPUs (AMD EPYC).", "DD-RSH-CAM relaxation of the host's own cell in our DFT code (15 atoms): 44 s on 8 vCPUs (AMD EPYC).", "DD-RSH-CAM band edges of the host in our DFT code (15 atoms): 63 s on 8 vCPUs (AMD EPYC).", "DD-RSH-CAM relaxation, with a search for lower states, in our DFT code, 3 runs (120 atoms): 17 to 21 s each on one H200.", "HSE06 single point of a reference in our DFT code, 2 runs (2 to 4 atoms): 7 to 16 s each on 8 vCPUs (AMD EPYC).", "r²SCAN single point, with a search for lower states, in our DFT code, 2 runs (120 atoms): 45 to 46 s each on 8 vCPUs (AMD EPYC, Intel Xeon).", "r²SCAN single point of a reference in our DFT code, 2 runs (2 to 4 atoms): 2 to 4 s each on 8 vCPUs (AMD EPYC)."]}